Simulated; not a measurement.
{"formula": "Ba2MnPd4As3", "space_group": "P-4m2", "property": "magnetic moments under pressure", "method": {"name": "r²SCAN, from cells of slightly less and more volume with the shape and atoms relaxed, at 0 K", "program": "dft", "known_error": "In our tests of r²SCAN on three strongly magnetic metals, the net moment's fall with pressure was within 12% of the measured one in two of them, but three times too small in YFe₂, and in 29 crystals whose d ln m/d ln V was 1 or more, another meta-GGA found no magnetic order in half, and typically differed by a factor of two in the rest."}, "notes": ["The remaining notes are on the crystal's structure and ground state.", "r²SCAN can give a metal moments that are too large, or that the real one lacks, and can choose the wrong order."], "caution": "Some of these results are doubtful; see the notes after them.", "structure": {"cell": {"a": 4.492, "c": 10.441}, "sites": [["Ba", "2g", 0, 0.5, 0.2552], ["Mn", "1a", 0, 0, 0], ["Pd", "1c", 0.5, 0.5, 0.5], ["Pd", "1d", 0, 0, 0.5], ["Pd", "2g", 0, 0.5, 0.8763], ["As", "1b", 0.5, 0.5, 0], ["As", "2g", 0, 0.5, 0.6241]], "relaxed_in": "r²SCAN", "starting_structure": "a calculated one from the Alexandria database"}, "values": {"log_moment_slope_with_log_volume": 0.21, "hydrostatic_bulk_modulus_GPa": 84.3}, "ground_state": {"method": "r²SCAN", "program": "dft", "energy_above_hull_meV_per_atom": 92, "magnetic_order": "antiferromagnetic"}, "notes_on_the_results": {"notes": ["With 2% less and more volume (steps of 0.02 in ln V), and the shape and atoms relaxed, in the same magnetic order, the pressure changes by +1.78 and −1.60 GPa, which is a bulk modulus of 84.3 GPa. Each 1% of volume changes a by 0.34% and c by 0.32%.", "The integral of the spin density's size, which is 0.50 μB per atom, changes by −0.42% when squeezed and by +0.40% when stretched, so d ln m/d ln V is 0.21.", "Its elastic constants didn't settle whether the structure is mechanically stable, and these results are for it with its symmetry kept."]}, "run_times": {"this_property": ["r²SCAN relaxation in a fixed cell, 7 runs (20 atoms, 243 k-points, spin-polarised): from 50 s to 2.0 min (both of those: 2 steps) on 16 vCPUs, summing to 10 min."]}}